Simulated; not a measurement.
{"series": "Ru adatoms on monolayer MoS₂, under strain", "what_changes": "the biaxial strain", "about": "These values are gathered from the members' own records, and the series may have further members that aren't given here. A pair of members is compared in the methods that have both. The methods disagree on it if two put it in opposite orders, each by more than any stated margin, and it's otherwise too close to tell if one is within that margin. Signs are counted likewise. A percentage is null where the mean size is within the margin. Agreement between methods doesn't show that they're right.", "quantities": [{"quantity": "barrier for hopping, in the easiest direction, in eV", "methods_and_checks": ["Plane-wave PAW in the DFT code. Sites and paths were searched on a learned potential that was corrected to each member's first method, and were converged in every semilocal one, while any hybrid's values are single points. A barrier for hopping is the highest saddle on the lowest route that was found from the adatom's lowest site to a copy of it, less that site's energy. On flat faces, mostly of metals, r²SCAN+rVV10's barriers have a median error of 26% against 87 measurements, which misses our mark of 20%. Only 9 of them weren't on metals."], "members": [{"member": "no strain", "r²SCAN+rVV10": 0.875, "rev-vdW-DF2": 0.946, "PBEsol": 1.028, "HSE06": 0.858}, {"member": "1.5% of biaxial tension", "r²SCAN+rVV10": 0.83, "rev-vdW-DF2": 0.892, "PBEsol": 0.972, "HSE06": 0.81}, {"member": "3% of biaxial tension", "note": "Its own record lists a doubt.", "r²SCAN+rVV10": 0.793, "rev-vdW-DF2": 0.843, "PBEsol": 0.917, "HSE06": 0.773}], "agreement": {"margin": 0.02, "all methods": {"on_each_member's_sign": {"agree": 3, "disagree": 0}, "on_each_pair's_order": {"agree": 3, "disagree": 0}}, "rev-vdW-DF2 against r²SCAN+rVV10": {"on_each_member's_sign": {"agree": 3, "disagree": 0}, "on_each_pair's_order": {"agree": 3, "disagree": 0}, "mean_difference": 0.061, "mean_absolute_difference_as_percent_of_the_mean_size": 7.3, "mean_absolute_difference_in_changes_between_members_as_percent_of_their_mean_size": 25.6}, "PBEsol against r²SCAN+rVV10": {"on_each_member's_sign": {"agree": 3, "disagree": 0}, "on_each_pair's_order": {"agree": 3, "disagree": 0}, "mean_difference": 0.14, "mean_absolute_difference_as_percent_of_the_mean_size": 16.8, "mean_absolute_difference_in_changes_between_members_as_percent_of_their_mean_size": 35.4}, "HSE06 against r²SCAN+rVV10": {"on_each_member's_sign": {"agree": 3, "disagree": 0}, "on_each_pair's_order": {"agree": 3, "disagree": 0}, "mean_difference": -0.019, "mean_absolute_difference_as_percent_of_the_mean_size": 2.3, "mean_absolute_difference_in_changes_between_members_as_percent_of_their_mean_size": 3.7}}}, {"quantity": "adsorption energy, in eV", "methods_and_checks": ["Plane-wave PAW in the DFT code. Sites and paths were searched on a learned potential that was corrected to each member's first method, and were converged in every semilocal one, while any hybrid's values are single points. An adsorption energy is from the clean slab and the free atom, and is negative where the atom binds. Against 26 measured adsorption energies of metal atoms, nearly all on metals, r²SCAN+rVV10's median error is 26% (0.53 eV; always guessing the measured median gives 15%), and it binds too strongly in 21. That misses our mark of 10%."], "members": [{"member": "no strain", "r²SCAN+rVV10": -2.841, "rev-vdW-DF2": -3.191, "PBEsol": -3.76, "HSE06+D3(BJ)": -2.693}, {"member": "1.5% of biaxial tension", "r²SCAN+rVV10": -2.928, "rev-vdW-DF2": -3.26, "PBEsol": -3.822, "HSE06+D3(BJ)": -2.779}, {"member": "3% of biaxial tension", "note": "Its own record lists a doubt.", "r²SCAN+rVV10": -3.023, "rev-vdW-DF2": -3.339, "PBEsol": -3.894, "HSE06+D3(BJ)": -2.871}], "agreement": {"margin": 0.02, "all methods": {"on_each_member's_sign": {"agree": 3, "disagree": 0}, "on_each_pair's_order": {"agree": 3, "disagree": 0}}, "rev-vdW-DF2 against r²SCAN+rVV10": {"on_each_member's_sign": {"agree": 3, "disagree": 0}, "on_each_pair's_order": {"agree": 3, "disagree": 0}, "mean_difference": -0.333, "mean_absolute_difference_as_percent_of_the_mean_size": 11.4, "mean_absolute_difference_in_changes_between_members_as_percent_of_their_mean_size": 18.7}, "PBEsol against r²SCAN+rVV10": {"on_each_member's_sign": {"agree": 3, "disagree": 0}, "on_each_pair's_order": {"agree": 3, "disagree": 0}, "mean_difference": -0.895, "mean_absolute_difference_as_percent_of_the_mean_size": 30.5, "mean_absolute_difference_in_changes_between_members_as_percent_of_their_mean_size": 26.4}, "HSE06+D3(BJ) against r²SCAN+rVV10": {"on_each_member's_sign": {"agree": 3, "disagree": 0}, "on_each_pair's_order": {"agree": 3, "disagree": 0}, "mean_difference": 0.15, "mean_absolute_difference_as_percent_of_the_mean_size": 5.1, "mean_absolute_difference_in_changes_between_members_as_percent_of_their_mean_size": 2.2}}}]}